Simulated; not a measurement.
{"title": "ClF₃ breaking its Cl–F bond, on bare WC(0001), ending in W", "sort": "an etchant's dissociation", "process": "chemical etching, by neutral molecules or atoms in a vacuum, with no ions, light or solvent", "equation": "the surface + ClF₃(g) → Cl (on 3 W) + 3 F (each on 3 W)", "notation": "A star marks an atom that is bound to the rest of the solid, a dot a dangling bond, and (g) one molecule or atom in the gas.", "surface": "bare WC(0001), ending in W.", "molecules": ["ClF₃, chlorine trifluoride"], "series": [{"series": "A molecule breaks one of its bonds on a bare surface (the surface: bare WC(0001), ending in W)", "what_changes": "the etchant", "here": "ClF₃"}, {"series": "A molecule breaks one of its bonds on a bare surface (the etchant: ClF₃)", "what_changes": "the surface and its site", "here": "bare WC(0001), ending in W"}], "method": {"slab": "The slab was cut from the bulk crystal, with 7 atomic layers, and W outermost on both sides. The lowest 3 are held at the bulk's places. For this record DFT relaxed all but the 36 held atoms of the slab's 84 (W₄₈C₃₆), in a periodic cell of 10.07 by 10.07 Å at 120° (0.88 nm²) that is 27.5 Å high.", "dft": "Plane-wave PAW DFT, with a cutoff of 570 eV (around which the plane waves fade out), a 3×3 mesh of k-points centred on Γ, Gaussian smearing of 0.2 eV and a dipole correction. Each gas is one molecule in a box, at the same cutoff. Structures were converged on r²SCAN+rVV10's own forces, to 0.03 eV/Å unless a doubt says otherwise, by our optimiser, in which a learned potential only chooses the next point. Each energy is then a single point with a search for lower electronic states, magnetic ones included. The values in rev-vdW-DF2 and RPBE are such single points on r²SCAN+rVV10's structures, and not those methods' own minima or saddles. RPBE has no dispersion term, so can put a state that dispersion binds, as it does a large adsorbed molecule, far too high.", "search": "Paths were searched with the potential PET-MAD (PET-MAD-S 1.6, learned from r²SCAN without spin), with D3(BJ) added. From 4 choices of reacting atoms it relaxed 80 poses with the bonds half made, tried to climb from 0 of them to saddles, and drove the bonds from 10 other starts, and found 10 paths, repeats included. The choices were of these sorts: with only F drawn to W; with F drawn to W and Cl to W. One of the lowest paths was then tried in DFT. A lower path, or another reaction altogether, may exist. Any barrier between the gas and the path's start wasn't searched for in DFT. Beside those counts, a second search from 20 new starts, with another learned potential, offered DFT no further path. The lowest product was sought from poses of the whole gas, and then by 874 relaxations in another learned potential, with the fragments set down at random sites or as in like cases' products. DFT relaxed none of the forms that those searches gave.", "zero_point_terms": "They are harmonic, from the vibrations of 8 atoms at and around the reacting bonds, with all the others held."}, "known_errors": ["This sort of step hasn't been checked against measurements. Where 17 saddles from the same search were set against experiments, mostly for small molecules on silicon and metals, r²SCAN+rVV10's energy from the gas was off by 0.38 eV on average (70% of their mean size), and too low in 16. In a related check of 14 measured bonds of H, O, Cl and I atoms to metals, r²SCAN+rVV10 overbound by a mean 12% (28% in the four with a halogen), where RPBE erred by 5%.", "In a random 44 steps with a whole barrier, a harder search from another seed moved that by a mean 0.04 eV (3%), and lowered no highest saddle by over 0.05 eV, but in two it found only a barrier 0.3 or 0.5 eV (5 or 48%) higher. Of eight with a partial or stray path, it lowered one by 1.05 eV (75% of those barriers' mean). Of 11 with no barrier, it gave a saddle in one. ", "Energies are electronic ones, extrapolated to no smearing, with no zero-point, thermal or entropy terms and no spin–orbit coupling. They hold for this slab and coverage, and the slab's size wasn't varied for this case."], "doubts": ["Some of these results are doubtful; see the notes after them."], "reacting_bonds": {"mechanism_searched": "One Cl–F bond parts. The halves were drawn towards open atoms of the surface, but are free to end anywhere, or to part further.", "site_and_mechanism": "with only F drawn to W", "bonds_to_break": ["F87–Cl85"], "pairs_that_the_search_drew_together": ["W73–F87"]}, "outcome": "No barrier was found along this path. DFT followed it downhill to the reacted state. It starts 0.20 eV below the reactants apart, with the gas's nearest atom 3.6 Å from one of the surface's. A separate search gave no usable product with just one of the gas's bonds parted.", "values": [{"quantity": "barrier from the path's start to its end", "definition": "No saddle was found, in r²SCAN+rVV10. The other methods didn't test that.", "eV": {"r²SCAN+rVV10": 0.0}}, {"quantity": "reaction energy", "definition": "The energy of the path's end less that of the reactants apart. It's negative where the step releases energy. The product is the minimum in which this path ends, and may not be the lowest.", "eV": {"r²SCAN+rVV10": -13.71, "rev-vdW-DF2": -12.46, "RPBE": -10.77}, "agreement": "The slab's 2 methods with dispersion agree on the sign, and span 1.25 eV, or 9% of r²SCAN+rVV10's value. RPBE, without dispersion, has the same sign as r²SCAN+rVV10.", "zero_point_term_to_add_eV": {"r²SCAN+rVV10": 0.02}}], "notes": ["A separate search over sites and conformers found no product of this equation alone that lies more than 0.05 eV below this path's."], "states": {"about": "All of these are r²SCAN+rVV10's, unless a key names another method. An atom's number is its place in the cell, and a bonded neighbour is any atom within about 1.3 times the sum of the covalent radii, which at a saddle can be a mere contact. Energies count from the surface before the step, with any arriving gas far away. Where a molecule has no bound empty level, its LUMO is a state of its box. A d band's centre is taken from 10 eV below the Fermi level to 5 eV above. The dipole is the whole cell's, and is positive where its positive end is on top.", "in_order": [{"state": "the surface before the step", "is": "a minimum", "bonded_neighbours_Å": {"W73": "C71 2.16, C61 2.16, C70 2.16"}, "bader_charges_e": {"W73": 0.72}, "work_function_eV": 5.17, "d_band_centres_from_the_fermi_level_eV": {"W73": -0.37}, "dipole_e_Å": -0.01}, {"state": "the arriving gas", "is": "a molecule of ClF₃", "lengths_Å": {"F87–Cl85": 1.61}, "bonded_neighbours_Å": {"Cl85": "F87 1.61, F86 1.71, F88 1.71", "F87": "Cl85 1.61"}, "bader_charges_e": {"Cl85": 1.31, "F87": -0.37}, "homo_lumo_gap_eV": {"r²SCAN+rVV10": 3.45}}, {"state": "the path's start", "is": "no minimum, but the point from which DFT's free relaxation began, as the potential's search placed it", "energy_eV": -0.2, "lengths_Å": {"F87–Cl85": 1.67, "W73–F87": 3.64}}, {"state": "the path's end", "is": "a minimum", "energy_eV": -13.71, "lengths_Å": {"F87–Cl85": 3.12, "W73–F87": 2.22}, "bonded_neighbours_Å": {"W73": "C71 2.16, C70 2.17, C61 2.17, F88 2.20, F87 2.22, Cl85 2.53", "Cl85": "W82 2.47, W84 2.49, W73 2.53", "F87": "W77 2.18, W73 2.22, W76 2.22"}, "bader_charges_e": {"W73": 1.32, "Cl85": -0.6, "F87": -0.73, "sum over the atoms from the gas": -2.8}, "work_function_eV": 4.12, "dipole_e_Å": 0.48, "other_bonds_since_the_reactants": "W73–Cl85, W73–F88, W74–F88, W75–F86, W76–F86, W76–F87, W77–F87, W82–Cl85 and 3 more formed, and Cl85–F86 and Cl85–F88 parted"}]}, "structures": {"about": "Positions in Å of the reacting groups and the atoms that hold them, with the vacuum along +z. The minima and saddles are r²SCAN+rVV10's. The slab is periodic in its plane, so two bonded atoms may be printed a cell apart.", "the path's start": "C61 -0.84 4.36 13.11; C70 -3.36 2.91 13.11; C71 -3.36 5.81 13.11; W73 -2.52 4.36 14.47; W74 -2.52 7.27 14.46; W75 -5.04 8.72 14.46; W76 0.00 2.91 14.46; W77 0.00 5.82 14.46; W82 -5.04 2.91 14.46; W83 -5.03 5.81 14.46; W84 -2.52 1.45 14.46; Cl85 -2.97 5.11 19.52; F86 -1.95 4.05 20.39; F87 -2.35 4.46 18.10; F88 -3.95 6.13 18.52", "the path's end": "C61 -0.84 4.36 13.15; C70 -3.36 2.91 13.17; C71 -3.36 5.81 13.13; W73 -2.52 4.38 14.52; W74 -2.52 7.32 14.46; W75 -5.02 8.71 14.46; W76 0.07 2.92 14.48; W77 0.04 5.85 14.46; W82 -5.11 2.89 14.47; W83 -5.08 5.84 14.46; W84 -2.54 1.39 14.50; Cl85 -3.45 2.85 16.30; F86 -0.78 1.42 15.87; F87 -0.78 4.41 15.89; F88 -3.36 5.89 15.88"}, "notes_on_the_results": {"doubts": ["By the path's end, Cl85–F86 and Cl85–F88 parted too. The search didn't ask for that, and the energies include it."]}, "run_times": ["search for the step's paths with the learned potential PET-MAD and D3(BJ) (88 atoms): 603 s on 16 vCPUs (AMD EPYC).", "starts for a second search with the learned potential PET-MAD and D3(BJ) (88 atoms): 487 s on 8 vCPUs (AMD EPYC).", "searches for saddles and their ends with a learned potential, and not DFT (88 atoms): 8 s on one shared H100.", "r²SCAN+rVV10 relaxation, with the learned potential PET-MAD choosing the steps (84 atoms): 102 s on 16 vCPUs (AMD EPYC).", "r²SCAN+rVV10 single point, with a search for lower electronic states, 3 runs (84 to 88 atoms): 937 to 1,202 s each on 16 vCPUs (AMD EPYC, Intel Xeon).", "r²SCAN+rVV10 relaxation of a molecule in the DFT code, with the learned potential PET-MAD choosing the steps (4 atoms): 16 s on 8 vCPUs (AMD EPYC).", "r²SCAN+rVV10 single point of a molecule in the DFT code, with a search for lower electronic states (4 atoms): 16 s on 8 vCPUs (AMD EPYC).", "r²SCAN+rVV10 search for saddles and their ends in the DFT code, with the learned potential PET-MAD choosing the steps (88 atoms): 2,153 s on 16 vCPUs (Intel Xeon).", "search for the lowest product with the learned potential PET-MAD and D3(BJ) (88 atoms): 267 s on 16 vCPUs (AMD EPYC).", "first guesses at the step's saddles with the learned potential PET-MAD and D3(BJ) (88 atoms): 474 s on 16 vCPUs (AMD EPYC).", "relaxations with a learned potential, and not DFT (88 atoms): 43 s on one shared H100.", "rev-vdW-DF2 single point of a molecule in the DFT code, with a search for lower electronic states (4 atoms): 15 s on 8 vCPUs (AMD EPYC).", "RPBE single point of a molecule in the DFT code, with a search for lower electronic states (4 atoms): 6 s on 8 vCPUs (AMD EPYC).", "rev-vdW-DF2 single point, with a search for lower electronic states, 2 runs (84 to 88 atoms): 297 to 323 s each on 16 vCPUs (AMD EPYC, Intel Xeon).", "RPBE single point, with a search for lower electronic states, 2 runs (84 to 88 atoms): 349 to 511 s each on 16 vCPUs (Intel Xeon).", "r²SCAN+rVV10 force constants by finite differences in the DFT code, 2 runs (84 to 88 atoms): 1,641 to 2,455 s each on 16 vCPUs (Intel Xeon).", "r²SCAN+rVV10 force constants by finite differences in the DFT code (4 atoms): 137 s on 8 vCPUs (Intel Xeon)."]}